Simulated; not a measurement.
{"formula": "C20H32Ag2N6O6P2", "space_group": "P-1", "property": "electric field gradients and quadrupole couplings", "method": {"name": "r²SCAN+rVV10", "program": "dft", "known_error": "In our tests on 74 crystals, 83 quadrupole couplings of various elements lay typically 10% from the measured ones, and within 25% four times in five, though small ones can be far off."}, "notes": ["The gradients are for atoms at rest. Vzz is the tensor's principal value of largest size. A coupling is the size of eQVzz/h, for the isotope's tabulated quadrupole moment Q (Stone, IAEA, INDC(NDS)-0833, 2021). A site's number counts its element's sites in the structure's order.", "Our tests had no ²H, and no ¹⁴N in a molecule. Where water or a CH₃, NH₃ or NH₄ group turns, a measured coupling is an average, and can be far smaller.", "The remaining notes are on the crystal's structure and ground state.", "r²SCAN+rVV10 puts Cu's and Ag's filled d levels too high, so such a compound's gap is typically 0.6 to 1.1 eV too narrow, and can close."], "caution": "Some of these results are doubtful; see the notes after them.", "values": {"sites": {"Ag": {"Vzz_1e21_V_per_m2": -13.9, "asymmetry": 0.32}, "C1": {"Vzz_1e21_V_per_m2": 2.8, "asymmetry": 0.34}, "C2": {"Vzz_1e21_V_per_m2": 3.68, "asymmetry": 0.32}, "C3": {"Vzz_1e21_V_per_m2": 3.2, "asymmetry": 0.1}, "C4": {"Vzz_1e21_V_per_m2": 2.29, "asymmetry": 0.43}, "C5": {"Vzz_1e21_V_per_m2": 3.26, "asymmetry": 0.07}, "C6": {"Vzz_1e21_V_per_m2": 2.25, "asymmetry": 0.67}, "C7": {"Vzz_1e21_V_per_m2": -2.82, "asymmetry": 0.86}, "C8": {"Vzz_1e21_V_per_m2": -3.05, "asymmetry": 0.86}, "C9": {"Vzz_1e21_V_per_m2": -2.56, "asymmetry": 0.85}, "C10": {"Vzz_1e21_V_per_m2": 2.53, "asymmetry": 0.49}, "P": {"Vzz_1e21_V_per_m2": -7.17, "asymmetry": 0.17}, "O1": {"Vzz_1e21_V_per_m2": -11.7, "asymmetry": 0.76, "isotope": "17O", "quadrupole_coupling_size_MHz": 7.25, "highest_NQR_line_MHz": 1.99}, "O2": {"Vzz_1e21_V_per_m2": -13.6, "asymmetry": 0.85, "isotope": "17O", "quadrupole_coupling_size_MHz": 8.41, "highest_NQR_line_MHz": 2.28}, "O3": {"Vzz_1e21_V_per_m2": -14.1, "asymmetry": 0.31, "isotope": "17O", "quadrupole_coupling_size_MHz": 8.75, "highest_NQR_line_MHz": 2.58}, "N1": {"Vzz_1e21_V_per_m2": -9.62, "asymmetry": 0.14, "Vzz_axis": "at 71° to its shortest bond (to C)", "isotope": "14N", "quadrupole_coupling_size_MHz": 4.76, "highest_NQR_line_MHz": 3.73}, "N2": {"Vzz_1e21_V_per_m2": -8.65, "asymmetry": 0.16, "Vzz_axis": "at 71° to its shortest bond (to C)", "isotope": "14N", "quadrupole_coupling_size_MHz": 4.27, "highest_NQR_line_MHz": 3.38}, "N3": {"Vzz_1e21_V_per_m2": -10.6, "asymmetry": 0.11, "Vzz_axis": "at 71° to its shortest bond (to C)", "isotope": "14N", "quadrupole_coupling_size_MHz": 5.26, "highest_NQR_line_MHz": 4.08}, "H1": {"Vzz_1e21_V_per_m2": 2.69, "asymmetry": 0.07, "isotope": "2H", "quadrupole_coupling_size_MHz": 0.186, "highest_NQR_line_MHz": 0.142}, "H2": {"Vzz_1e21_V_per_m2": 2.61, "asymmetry": 0.07, "isotope": "2H", "quadrupole_coupling_size_MHz": 0.18, "highest_NQR_line_MHz": 0.138}, "H3": {"Vzz_1e21_V_per_m2": 2.66, "asymmetry": 0.05, "isotope": "2H", "quadrupole_coupling_size_MHz": 0.184, "highest_NQR_line_MHz": 0.141}, "H4": {"Vzz_1e21_V_per_m2": 2.66, "asymmetry": 0.06, "isotope": "2H", "quadrupole_coupling_size_MHz": 0.184, "highest_NQR_line_MHz": 0.14}, "H5": {"Vzz_1e21_V_per_m2": 3.64, "asymmetry": 0.12, "isotope": "2H", "quadrupole_coupling_size_MHz": 0.252, "highest_NQR_line_MHz": 0.196}, "H6": {"Vzz_1e21_V_per_m2": 3.49, "asymmetry": 0.13, "isotope": "2H", "quadrupole_coupling_size_MHz": 0.241, "highest_NQR_line_MHz": 0.188}, "H7": {"Vzz_1e21_V_per_m2": 2.89, "asymmetry": 0.04, "isotope": "2H", "quadrupole_coupling_size_MHz": 0.2, "highest_NQR_line_MHz": 0.152}, "H8": {"Vzz_1e21_V_per_m2": 2.54, "asymmetry": 0.05, "isotope": "2H", "quadrupole_coupling_size_MHz": 0.176, "highest_NQR_line_MHz": 0.134}, "H9": {"Vzz_1e21_V_per_m2": 2.67, "asymmetry": 0.04, "isotope": "2H", "quadrupole_coupling_size_MHz": 0.185, "highest_NQR_line_MHz": 0.14}, "H10": {"Vzz_1e21_V_per_m2": 2.65, "asymmetry": 0.01, "isotope": "2H", "quadrupole_coupling_size_MHz": 0.183, "highest_NQR_line_MHz": 0.138}, "H11": {"Vzz_1e21_V_per_m2": 2.82, "asymmetry": 0.03, "isotope": "2H", "quadrupole_coupling_size_MHz": 0.195, "highest_NQR_line_MHz": 0.148}, "H12": {"Vzz_1e21_V_per_m2": 2.66, "asymmetry": 0.05, "isotope": "2H", "quadrupole_coupling_size_MHz": 0.184, "highest_NQR_line_MHz": 0.14}, "H13": {"Vzz_1e21_V_per_m2": 2.57, "asymmetry": 0.04, "isotope": "2H", "quadrupole_coupling_size_MHz": 0.178, "highest_NQR_line_MHz": 0.135}, "H14": {"Vzz_1e21_V_per_m2": 2.68, "asymmetry": 0.05, "isotope": "2H", "quadrupole_coupling_size_MHz": 0.185, "highest_NQR_line_MHz": 0.141}, "H15": {"Vzz_1e21_V_per_m2": 2.57, "asymmetry": 0.07, "isotope": "2H", "quadrupole_coupling_size_MHz": 0.178, "highest_NQR_line_MHz": 0.137}, "H16": {"Vzz_1e21_V_per_m2": 2.65, "asymmetry": 0.05, "isotope": "2H", "quadrupole_coupling_size_MHz": 0.183, "highest_NQR_line_MHz": 0.14}}}, "structure": {"cell": {"a": 6.958, "b": 9.715, "c": 10.101, "alpha": 95.13, "beta": 108.65, "gamma": 107.25}, "sites": [["Ag", "2i", 0.0375, 0.4082, 0.3537], ["C", "2i", 0.0518, 0.8791, 0.4566], ["C", "2i", 0.1096, 0.7496, 0.412], ["C", "2i", 0.1601, 0.1381, 0.5557], ["C", "2i", 0.172, 0.1359, 0.1724], ["C", "2i", 0.2113, 0.0184, 0.5125], ["C", "2i", 0.2666, 0.4055, 0.0866], ["C", "2i", 0.3089, 0.1867, 0.982], ["C", "2i", 0.3799, 0.6114, 0.872], ["C", "2i", 0.458, 0.8413, 0.7966], ["C", "2i", 0.464, 0.6271, 0.6556], ["P", "2i", 0.2446, 0.3334, 0.2466], ["O", "2i", 0.0112, 0.3762, 0.5828], ["O", "2i", 0.2516, 0.803, 0.1022], ["O", "2i", 0.2696, 0.7713, 0.3756], ["N", "2i", 0.3174, 0.1093, 0.1025], ["N", "2i", 0.36, 0.6808, 0.7456], ["N", "2i", 0.3991, 0.3462, 0.0276], ["H", "2i", 0.007, 0.0963, 0.0942], ["H", "2i", 0.1037, 0.3755, 0.0068], ["H", "2i", 0.1406, 0.1551, 0.9106], ["H", "2i", 0.1763, 0.0743, 0.2583], ["H", "2i", 0.2644, 0.7956, 0.2003], ["H", "2i", 0.2689, 0.906, 0.0971], ["H", "2i", 0.2854, 0.2454, 0.6003], ["H", "2i", 0.2861, 0.6473, 0.9272], ["H", "2i", 0.3394, 0.5256, 0.1164], ["H", "2i", 0.3141, 0.4922, 0.8354], ["H", "2i", 0.3767, 0.0337, 0.5232], ["H", "2i", 0.3621, 0.8756, 0.8514], ["H", "2i", 0.4036, 0.1532, 0.9259], ["H", "2i", 0.3829, 0.5082, 0.6186], ["H", "2i", 0.4419, 0.6774, 0.5616], ["H", "2i", 0.4524, 0.8946, 0.7053]], "relaxed_in": "r²SCAN+rVV10", "starting_structure": "a measured one from the Crystallography Open Database"}, "ground_state": {"method": "r²SCAN+rVV10", "program": "dft", "energy_above_hull_meV_per_atom": 270, "magnetic_order": "none"}, "notes_on_the_results": {"notes": ["By Löwdin's projections, N1's p orbital along the axis of Vzz holds 1.64 electrons, and the two across it 1.15 each on average; N2's p orbital along the axis of Vzz holds 1.64 electrons, and the two across it 1.15 each on average; N3's p orbital along the axis of Vzz holds 1.68 electrons, and the two across it 1.13 each on average. These counts move charge from anions to cations, so they compare only between sites with like neighbours, and to about 0.03 electron. In our tests such counts followed large changes of a gradient, but not always those of about 10%.", "Where the asymmetry is near 1, Vzz's sign and axis say little."]}, "run_times": {"this_property": ["r²SCAN+rVV10 single point with electric field gradients (68 atoms, 72 k-points): 43 s on 16 vCPUs (AMD EPYC).", "r²SCAN+rVV10 single point (68 atoms, 72 k-points): 49 s on 16 vCPUs (AMD EPYC).", "Together these used 25 vCPU-minutes."]}}